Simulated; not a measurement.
{"material": "amorphous Si₆₀N₂₁B₁₁H₈ at 2.279 g/cm³", "nominal_atomic_percent": {"B": 11.0, "H": 8.0, "N": 21.0, "Si": 60.0}, "how_its_cells_were_made": "Learned potentials (NEPs) cooled 6 melts of about 106 atoms (starting temperature 2900 to 3400 K) at 6.4 to 7.4 K/ps, at the stated density. Of several coolings of each, the amorphous one of lowest energy was annealed by the learned potential PET-MAD. The amorphous ones were 5 from NEP89 and 1 from the NEP fitted to PBEsol. VASP, in r²SCAN+rVV10 without spin, then relaxed each glass's atoms at 0 K. Springs hindered gas molecules from forming while it was hot. The density is an input. So fast a quench leaves far more dangling bonds than a real film has, and the composition may really crystallise or unmix.", "caution": "Some of these results are doubtful; see the notes after them.", "cell": "Number 6 of 6. One cell's values scatter about the glass's.", "atoms_in_the_cell": {"B": 12, "H": 9, "N": 23, "Si": 65}, "structure": {"method": "A learned potential's quench, last relaxed in r²SCAN+rVV10 by our DFT code.", "cubic_cell_side_angstrom": 11.855, "positions_angstrom": {"B": [[1.95, 6.1, 4.2], [2.78, 11.04, 3.62], [4.04, 8.4, 9.88], [2.35, 7.3, 8.38], [3.59, 10.49, 11.2], [0.02, 8.04, 8.42], [4.43, 5.46, 4.25], [4.21, 9.18, 4.46], [5.37, 10.82, 1.04], [2.96, 8.94, 2.21], [7.35, 4.19, 0.02], [0.88, 6.98, 6.38]], "H": [[8.58, 11.17, 5.49], [2.26, 4.47, 10.04], [8.0, 1.59, 3.33], [5.13, 0.07, 1.44], [2.29, 3.98, 6.63], [2.91, 2.35, 3.69], [4.01, 9.47, 5.6], [5.4, 5.29, 4.94], [10.96, 8.44, 9.1]], "N": [[5.36, 8.39, 4.12], [0.81, 6.61, 4.97], [11.74, 11.3, 1.07], [1.3, 8.03, 9.0], [3.16, 9.44, 10.31], [3.47, 5.49, 0.28], [6.06, 9.87, 1.89], [5.54, 5.59, 10.01], [3.67, 7.35, 8.97], [4.6, 5.45, 2.85], [6.61, 7.11, 2.02], [3.88, 7.87, 1.84], [1.88, 6.03, 2.73], [2.34, 11.85, 2.52], [4.49, 5.1, 7.4], [2.03, 6.55, 7.19], [1.79, 9.32, 1.43], [11.68, 7.75, 7.03], [3.3, 9.7, 3.42], [4.96, 10.41, 11.59], [2.58, 11.46, 11.67], [3.17, 5.69, 4.88], [6.08, 4.65, 0.69]], "Si": [[10.62, 0.75, 1.5], [5.66, 0.28, 5.76], [5.55, 2.43, 5.16], [1.93, 1.52, 8.95], [10.3, 8.79, 6.62], [10.76, 0.84, 6.64], [6.47, 8.0, 7.46], [2.57, 10.97, 7.42], [11.11, 2.65, 0.36], [6.5, 10.15, 8.62], [5.33, 3.53, 7.24], [8.22, 7.39, 1.44], [11.79, 2.52, 8.08], [10.29, 5.48, 10.74], [6.8, 8.31, 5.15], [2.19, 11.74, 5.4], [10.69, 9.4, 4.39], [0.72, 8.58, 0.22], [4.82, 2.33, 10.91], [0.35, 6.32, 11.74], [3.0, 5.28, 6.55], [3.4, 6.2, 1.86], [10.46, 10.81, 7.88], [7.3, 10.67, 4.9], [9.26, 2.5, 6.04], [8.72, 6.95, 9.87], [4.81, 11.59, 7.84], [10.74, 9.89, 0.67], [1.54, 2.74, 0.69], [1.91, 1.7, 2.79], [1.46, 9.39, 10.06], [7.56, 3.81, 8.04], [10.59, 4.17, 2.18], [4.84, 4.72, 11.38], [8.15, 4.7, 3.24], [6.2, 5.43, 2.18], [5.75, 9.15, 10.61], [8.36, 1.98, 9.42], [11.61, 1.36, 3.52], [8.76, 6.48, 4.67], [7.86, 8.53, 11.31], [7.24, 5.11, 10.0], [2.04, 4.78, 11.49], [2.69, 1.29, 11.2], [7.48, 10.65, 2.57], [8.95, 5.32, 6.76], [9.35, 9.22, 2.47], [7.72, 2.68, 4.32], [10.78, 3.29, 4.36], [4.34, 1.9, 8.64], [8.7, 7.45, 7.65], [5.0, 6.32, 8.54], [8.93, 10.59, 11.25], [8.29, 0.36, 0.99], [11.81, 11.45, 4.95], [5.48, 8.31, 2.39], [0.19, 6.03, 2.18], [10.42, 3.13, 9.99], [8.92, 5.2, 0.81], [1.6, 11.04, 1.2], [10.97, 4.16, 6.51], [7.21, 2.17, 11.49], [0.75, 11.26, 8.89], [11.21, 7.15, 4.07], [8.56, 11.41, 9.1]]}}, "density": {"method": "It's an input.", "g_per_cm3": 2.28}, "pressure": {"method": "The static pressure at that density, in r²SCAN+rVV10 by our DFT code.", "known_error": "It was within 1.5 GPa of VASP's in 19 films. It depends on the quench, and isn't a prediction of a deposited film's stress.", "gpa": 0.9}, "thermal_conductivity": {"method": "Calculated by the harmonic theory of Allen and Feldman, in r²SCAN+rVV10 without spin, by our plane-wave PAW DFT code. That relaxed the cell's atoms again at its volume, to 0.003 eV/Å, and found its force constants by perturbation theory, at 500 eV and the k-point (¼, ¼, ¼). They were interpolated to 4×4×4 wavevectors, with the long-ranged forces of the Born charges. A mode's diffusivity sums its couplings to the others by the heat flux, and we gave that sum's delta function a Gaussian's standard deviation of 1.3 meV, which is four spacings of the lower half of the modes. The modes have Bose–Einstein statistics, and the structure is frozen at every temperature. Anharmonicity, the long free paths of sound waves, any electrons' heat and a film's interfaces are left out.", "known_error": "It failed its check, and can read far too low. For 17 films of silicon nitride, silicon and carbon at room temperature, it gave a median 0.7 of the measured value, and 0.4 to 1.0 for eight in ten. It told them apart no better than one constant does. Hydrogenated silicon came out at a third of the measured value, and a bulk diamond-like carbon at under a tenth. Three carbon films read 0.8 to 1.5 at room temperature, and 0.4 to 0.9 at 100 K.", "at_300_k_w_per_m_k": 0.671, "along_x_y_and_z_at_300_k_w_per_m_k": [0.687, 0.626, 0.701], "by_temperature_w_per_m_k": {"100 K": 0.365, "150 K": 0.5, "200 K": 0.584, "250 K": 0.637, "300 K": 0.671, "400 K": 0.711, "500 K": 0.733, "600 K": 0.745}}, "dielectric_response": {"method": "Perturbation theory in r²SCAN+rVV10 by our DFT code, on a shifted 2×2×2 mesh, with the ions' part from the harmonic modes at Γ. One soft mode can dominate that part in a cell.", "known_error": "These weren't checked against measurements, and defect levels in a quenched cell's gap can inflate them. In 16 cells the electronic constant was a median 7% above that of a method in VASP, and the static one 11%.", "electronic_dielectric_constant": 12.5, "static_dielectric_constant": 15.1, "mean_born_charges_e": {"B": 1.91, "H": -0.53, "N": -2.95, "Si": 0.77}}, "notes_on_the_results": {"caution": ["Some or all of this glass's cells have partly unmixed, into domains about as wide as a cell. So the values can depend on the cell's size, and needn't be a uniform glass's."]}, "run_times": ["r²SCAN+rVV10 relaxation, perturbation theory with a field and Allen–Feldman sums in our DFT code (109 atoms): 856 s on 16 vCPUs (AMD EPYC)."]}